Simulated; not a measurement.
{"formula": "AgSnAsSe3", "space_group": "P2_1/m", "property": "point defect", "of": {"defect": "As vacancy"}, "method": {"name": "r²SCAN+rVV10 supercell at one k-point, searched from several starting structures in PBEsol, corrected for its size, and set against HSE06's band edges", "program": "VASP 6.6.1, with our DFT code for the band edges and the permittivity, and pydefect 0.10.1 for the correction"}, "notes": ["Charges from +1 to −3 were calculated, in a supercell of 48 atoms whose images lie 11.0 Å apart. There, at one mean-value k-point, away from Γ, VASP relaxed 40 defect structures with PBEsol, and then, with r²SCAN+rVV10, the best at each charge that the defect held. A relaxation stops, often at its first step in the second functional, once it is predicted to gain under 4 meV more in the first or 8 meV in the second, and that gain is counted. One that runs out of steps may have up to 50 meV left. The size correction (after Kumagai and Oba) uses a static permittivity of 20 to over 200 by axis.", "Only the nearest neighbours are listed, so longer bonds may be left out.", "The remaining notes are on the crystal's structure and ground state.", "r²SCAN+rVV10 puts Cu's and Ag's filled d levels too high, so such a compound's gap is typically 0.6 to 1.1 eV too narrow, and can close."], "caution": "Some of these results are doubtful; see the notes after them.", "values": {"stable_charges": null, "transition_levels": null, "formation_energy_with_fermi_level_at_valence_band_top_eV": null, "formation_energy_with_fermi_level_in_mid_gap_eV": null}, "structure": {"cell": {"a": 8.227, "b": 3.892, "c": 9.232, "beta": 102.38}, "sites": [["Ag", "2e", 0.0818, 0.25, 0.0995], ["Sn", "2e", 0.219, 0.25, 0.7776], ["As", "2e", 0.6863, 0.25, 0.6064], ["Se", "2e", 0.1069, 0.25, 0.3872], ["Se", "2e", 0.5654, 0.25, 0.3422], ["Se", "2e", 0.7253, 0.25, -0.007]], "relaxed_in": "r²SCAN+rVV10", "starting_structure": "a calculated one from the Alexandria database"}, "ground_state": {"method": "r²SCAN+rVV10", "program": "our DFT code", "energy_above_hull_meV_per_atom": 97, "magnetic_order": "none"}, "notes_on_the_results": {"notes": ["The band edges are HSE06's, by our DFT code, 0.8 eV apart. Aligned by the mean electrostatic potential, HSE06's valence-band top lies 0.13 eV below r²SCAN+rVV10's, and its conduction-band bottom 0.13 eV above r²SCAN+rVV10's, whose gap is 0.58 eV with the supercell's settings. These values leave out spin–orbit coupling, which narrows the ground state's gap by 0.02 eV. Unless it is said below, a deep level stays put while those edges move, so its depth changes by that edge's shift.", "The defect's levels aren't settled, since at a charge of +1, −1, −2 and −3 the whole cell rearranged. Started from the same rearrangement, the perfect supercell gains nothing that matters in PBEsol, so the rearrangement is the defect's own, and reaches too far for this cell.", "The study goes on without counting those runs of the defect, so none of the numbers below is settled. That leaves no calculated state at a charge of +1, −1, −2 and −3, though one there may be stable. It may lie far lower, so any formation energy below may be far too high, and any charge beyond those that were calculated is a guess. Started from the distortion around one of the defect's states, the perfect supercell falls by 0.15 eV in PBEsol, and each state's energy may hold a gain of that kind. The states that are counted give no level in the gap. At a charge of 0 the hole has a wide orbital made of the band's own states, so that hole's energy is counted from the valence-band top, and moves with it from r²SCAN to HSE06.", "At a charge of 0, with one unpaired electron and 52% of the atoms' spin on four Se and two Sn, one Sn atom nearby moves 1.5 Å, and then has 5 Se at 2.62 to 2.88 Å.", "Formation energy, not settled: 0.23 eV with the Fermi level in mid-gap (0.23 eV at the valence-band top and 0.23 eV at the conduction-band bottom), under the conditions of growth that favour the defect most, with a chemical potential, counted from the element at 0 K, of 0.00 eV for As, in equilibrium with elemental As. These energies put the crystal 97 meV per atom above its competing phases of other formulas, so it is taken as level with them, which narrows the chemical potentials' range or fixes them.", "At a charge of +1, 0, −1, −2 and −3 at least one starting structure didn't settle, or rearranged the whole cell, and is left out. At a charge of −1 or above, the vacancy's holes can bond the anions around it in many ways. So further starting structures brought those anions together, or moved one towards the empty site. The most promising new structures, if any, were also relaxed in r²SCAN+rVV10, and count where it finds them clearly lower. A still lower one isn't ruled out.", "These further numbers aren't settled. States at a charge of +1, −1 and −3 aren't counted, since the whole cell rearranged. If they are counted, then by r²SCAN+rVV10's own states, at +1, 0, −1 and −3, (0/−3) lies 0.15 eV above the valence-band top, the uncounted state at a charge of +1 misses being stable by 0.09 eV and the uncounted state at a charge of −1 misses being stable by 0.08 eV. A carrier in a wide orbital is counted from its band edge there, and moves with it from r²SCAN to HSE06. The energy of so spread a hole depends on the cell. At its one k-point, the perfect crystal's highest filled level lies 0.21 eV below the valence-band top. The formation energy in mid-gap is then −0.58 eV, under the conditions of growth that favour the defect most."], "on_the_method": {"known_error": "This sort of defect wasn't checked systematically, but donors' levels deeper than 0.1 eV were 0.4 eV from measured ones on average, and anion vacancies' 0.6 eV; formation energies were 0.5 eV off for Schottky and Frenkel pairs, nearly all in halides, and a like calculation of neutral oxygen vacancies was 0.8 eV off."}}, "run_times": {"this_property": ["Our DFT code, r²SCAN single point, 2 runs (12 atoms): 10 s (36 k-points) and 23 s (140 k-points) on 4 vCPUs (AMD EPYC).", "Our DFT code, r²SCAN single point with band energies (12 atoms, 80 k-points, bands at 140 k-points): 16 s on 16 vCPUs (AMD EPYC).", "Our DFT code, r²SCAN single point with band energies, 3 runs (12 atoms): from 24 s (80 k-points, bands at 31 k-points) to 37 s (72 k-points, bands at 4 k-points) on 4 vCPUs, summing to 85 s.", "Our DFT code, HSE06 single point with band energies (12 atoms, 70 k-points, bands at 5 k-points): 2.6 min on 16 vCPUs (AMD EPYC).", "Our DFT code, HSE06 single point (12 atoms, 70 k-points): 98 s on 16 vCPUs (AMD EPYC).", "Our DFT code, r²SCAN DFPT Γ-point phonons, permittivity and Born charges with their ground state (12 atoms, 140 k-points, 360-point k-mesh for the density and further k-points of its own for the field's response): 11 min on 16 vCPUs (Intel Xeon).", "Our DFT code, r²SCAN DFPT Γ-point phonons with their ground state (12 atoms, 540 k-points): 4.0 min on 16 vCPUs (AMD EPYC).", "pydefect, finite-size charge corrections, 44 runs: 2 to 4 s each on 4 vCPUs, summing to 2.1 min.", "Its runs, timed or not, include those on the perfect crystal, and any on an element, but not those behind its hull of competing phases."]}}